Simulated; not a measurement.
{"formula": "ZrSiO4", "space_group": "I4_1/amd", "property": "a dopant's or impurity's charge states, levels and formation energy", "of": {"defect": "Na on Si's site"}, "series": ["Guests on Si's site in ZrSiO4 (I4_1/amd)", "Na on Si's site in different crystals"], "results": {"r²SCAN": {"method": {"name": "r²SCAN supercell at one k-point, searched from several starting structures in PBEsol, corrected for its size, and set against HSE06's band edges, with the energies of the states that are stable or nearly so from a larger supercell of 252 atoms", "program": "VASP 6.6.1 for the supercells and the alignment of the band edges, and our DFT code for the host's permittivities, gap in HSE06 and competing phases, with our own scripts for the search, the relaxations and the size correction", "known_error": "As it's run here, against 16 measured levels of s and p elements on a site (12 in Si or Ge), this method was 0.09 eV off on average, or 7% of the gap (34% at worst), where guessing mid-gap is 31% off. That passed our mark. It gave no value for 2 more. The tests of the method as it's run here weren't blind: the calculation, and our rules for which values count, were refined after results on those cases had been seen, though nothing was fitted to them. Localised holes have come out as much as 0.8 eV too deep, which for Zn in Ga₂O₃ was 108% of the measured depth. Formation energies were checked only for 8 interstitial 3d metals in Si, and were 0.43 eV (16%) from measured ones on average, and mostly too low.", "formation_energies": "They are VASP's, all lowered by 0.05 eV, which is our DFT code's difference from it on single points at a charge of −3, each with its own elements. That is because VASP's PAW files here are lighter."}, "values": {"host_band_gap_in_HSE06_eV": 6.45, "stable_charges": null, "transition_levels": [{"charges": "+3/+2", "above_valence_band_eV": 0.9, "below_conduction_band_eV": 5.55}, {"charges": "+2/+1", "above_valence_band_eV": 1.16, "below_conduction_band_eV": 5.29}, {"charges": "+1/0", "above_valence_band_eV": 1.66, "below_conduction_band_eV": 4.79}, {"charges": "0/-1", "above_valence_band_eV": null, "below_conduction_band_eV": null}, {"charges": "-1/-2", "above_valence_band_eV": null, "below_conduction_band_eV": null}, {"charges": "-2/-3", "rests_on": "the carrier's orbital in the distorted cell without it, which avoids self-interaction", "above_valence_band_eV": 2.7, "below_conduction_band_eV": 3.75, "kind": "hole localised at the defect"}], "formation_energy_with_fermi_level_at_valence_band_top_eV": {"+3": 2.77, "+2": 3.66, "+1": 4.82, "0": 6.48, "-1": null, "-2": 11.2, "-3": 13.9}, "formation_energy_with_fermi_level_in_mid_gap_eV": 4.23, "growth_for_these_energies": {"favours_the_defect": "most", "chemical_potentials_from_elements_at_0_K_eV": {"Na": -2.56, "Si": -7.11}, "in_equilibrium_with": ["O₂ gas at 1000 K and 1 bar", "solid Na₂ZrSi₂O₇ from the Materials Project", "solid ZrO₂ from the Materials Project"]}, "unpaired_electrons": {"+3": 0, "+2": 1, "+1": 0, "0": 1, "-1": 0, "-2": 1, "-3": 0}}, "bader_charges": {"method": "Bader's partition of r²SCAN's density in our DFT code, on VASP's structures and spins, in units of e. They are usually much smaller than formal charges.", "by_the_cell's_charge": {"+3": {"guest": 0.87, "atom_that_it_replaces": 3.32, "nearest_neighbours": [{"element": "O", "count": 7, "mean_charge": -0.97, "in_the_perfect_crystal": -1.52}]}, "+2": {"guest": 0.85, "atom_that_it_replaces": 3.32, "nearest_neighbours": [{"element": "O", "count": 4, "mean_charge": -1.22, "in_the_perfect_crystal": -1.52}]}, "+1": {"guest": 0.85, "atom_that_it_replaces": 3.32, "nearest_neighbours": [{"element": "O", "count": 5, "mean_charge": -1.05, "in_the_perfect_crystal": -1.52}]}, "0": {"guest": 0.85, "atom_that_it_replaces": 3.32, "nearest_neighbours": [{"element": "O", "count": 4, "mean_charge": -1.39, "in_the_perfect_crystal": -1.52}]}, "−3": {"guest": 0.85, "atom_that_it_replaces": 3.32, "nearest_neighbours": [{"element": "O", "count": 4, "mean_charge": -1.26, "in_the_perfect_crystal": -1.52}]}}}, "second_code": {"method": "Our DFT code repeated the stable states in r²SCAN as single points on VASP's structures and spins, with its own PAW files and its own energies of the elements. It then searched each for a lower electronic state, with the spin free and the atoms held. The structures, the band edges, any change in a larger supercell and any hydrogen-like estimate are taken from the first calculation, so those aren't checked. For a localised carrier only the closed shell at its structure was repeated, since its energy is taken from that.", "levels_above_valence_band": {"(+3/+2)": {"VASP_eV": 0.9, "dft_eV": 0.86, "difference_as_percent_of_the_gap": -0.5}, "(+2/+1)": {"VASP_eV": 1.16, "dft_eV": 1.23, "difference_as_percent_of_the_gap": 1.2}, "(+1/0)": {"VASP_eV": 1.66, "dft_eV": 1.63, "difference_as_percent_of_the_gap": -0.4}, "(−2/−3)": {"VASP_eV": 2.7, "dft_eV": 2.65, "difference_as_percent_of_the_gap": -0.8}}, "formation_energy_from_the_elements_in_mid_gap": {"VASP_eV": 8.83, "dft_eV": 8.78, "difference_as_percent": -0.6}, "search_by_charge": {"+3": "It found no state more than 0.05 eV lower.", "+2": "It found no state more than 0.05 eV lower.", "+1": "It found no state more than 0.05 eV lower.", "0": "It found no state more than 0.05 eV lower.", "−3": "It found no state more than 0.05 eV lower."}}, "g0w0": {"method": "Our DFT code ran G₀W₀ from r²SCAN, without spin–orbit coupling, on the host's own cell, with a k-mesh of 3×3×3, and on the defect's closed shells, with the supercell's 96 sites and one k-point. A closed shell's quasiparticle gives the level with the atoms held, and our own code corrects that for the cell's size, taking its charge as a point. VASP's energy of the relaxation that follows is added where an electron leaves, and subtracted where one arrives. A level that takes several electrons at once is the mean of its steps. These levels weren't converged in the cell's size or checked against measurements, and a d or f level can depend strongly on the functional from which G₀W₀ starts.", "host's_gap_eV": 7.19, "levels": {"(+3/+2)": {"r²SCAN's_level_as_percent_of_HSE06's_gap": 14, "no_value_in_G₀W₀": "A run gave no result."}, "(+2/+1)": {"r²SCAN's_level_as_percent_of_HSE06's_gap": 18, "G₀W₀'s_level_above_its_valence_band_eV": 1.11, "as_percent_of_its_gap": 15, "steps": [{"from_charge": 1, "to_charge": 2, "G₀W₀'s_level_with_the_atoms_held_eV": 0.35, "r²SCAN's_relaxation_energy_eV": 0.77, "change_in_a_larger_supercell_eV": -0.01}]}, "(+1/0)": {"r²SCAN's_level_as_percent_of_HSE06's_gap": 26, "G₀W₀'s_level_above_its_valence_band_eV": 2.21, "as_percent_of_its_gap": 31, "steps": [{"from_charge": 1, "to_charge": 0, "G₀W₀'s_level_with_the_atoms_held_eV": 5.38, "r²SCAN's_relaxation_energy_eV": 3.08, "change_in_a_larger_supercell_eV": -0.08}]}}}}, "HSE06": {"method": {"name": "HSE06 supercell at one k-point, with the atoms relaxed from where r²SCAN left them after a search in PBEsol, and from its own state with a further hole, and corrected for its size, with r²SCAN's changes of energy in a larger supercell of 252 atoms", "program": "Our DFT code, after the semilocal runs in VASP 6.6.1, with our own scripts for the search, the relaxations and the size correction", "known_error": "As it's run here, against 18 measured levels of s and p elements on a site (13 in Si or Ge), this method was 0.08 eV off on average, or 9% of the gap (36% at worst), and mostly too high, where guessing mid-gap is 32% off. That passed our mark. The tests of the method as it's run here weren't blind: the calculation, and our rules for which values count, were refined after results on those cases had been seen, though nothing was fitted to them. It usually binds a localised hole less deeply than the study in r²SCAN does."}, "values": {"host_band_gap_eV": 6.46, "stable_charges": null, "transition_levels": [{"charges": "+3/+2", "above_valence_band_eV": 1.07, "below_conduction_band_eV": 5.39}, {"charges": "+2/+1", "above_valence_band_eV": 1.25, "below_conduction_band_eV": 5.21}, {"charges": "+1/0", "above_valence_band_eV": 1.65, "below_conduction_band_eV": 4.81}, {"charges": "0/-3", "above_valence_band_eV": null, "below_conduction_band_eV": null}]}}, "DD-RSH-CAM": {"method": {"name": "DD-RSH-CAM supercell at one k-point, with the atoms relaxed from where r²SCAN left them after a search in PBEsol, and also from where the other hybrid did, and from its own state with a further hole, and corrected for its size, with r²SCAN's changes of energy in a larger supercell of 252 atoms", "program": "Our DFT code, after the semilocal runs in VASP 6.6.1, with our own scripts for the search, the relaxations and the size correction", "known_error": "As it's run here, against 16 measured levels of s and p elements on a site (13 in Si or Ge), this method was 0.10 eV off on average, or 10% of the gap (42% at worst), and mostly too high, where guessing mid-gap is 31% off. That passed our mark. It gave no value for 2 more. The tests of the method as it's run here weren't blind: the calculation, and our rules for which values count, were refined after results on those cases had been seen, though nothing was fitted to them. Localised holes have come out over 1 eV too deep, which for Li in MgO is over 150% of the measured depth."}, "values": {"host_band_gap_eV": 8.0, "stable_charges": null, "transition_levels": [{"charges": "+3/+1", "above_valence_band_eV": 2.08, "below_conduction_band_eV": 5.92}, {"charges": "+1/0", "above_valence_band_eV": 2.66, "below_conduction_band_eV": 5.33}, {"charges": "0/-3", "above_valence_band_eV": null, "below_conduction_band_eV": null}]}}}, "agreement": "This defect has no settled list of stable charges in r²SCAN, HSE06 or DD-RSH-CAM, so the functionals aren't compared on those, or on whether it has donor or acceptor levels. Of the levels that can be compared, (+1/0) differs most: r²SCAN, HSE06 and DD-RSH-CAM put it 26%, 26% and 33% of the way up their gaps, and differ by 7% of the gap. Levels that aren't settled in r²SCAN, HSE06 and DD-RSH-CAM are left out of this comparison, and may differ more. These results aren't independent: the hybrids start from r²SCAN's structures and spins, from each other's, or from their own with a further hole, and try no other charge, and r²SCAN takes HSE06's band edges. At a charge of +1 their spins differ, with a net moment of 0 μB in r²SCAN, 0 μB in HSE06 and 2 μB in DD-RSH-CAM.", "formation_energy_from_the_elements_in_mid_gap": {"about": "The guest comes from its element at 0 K, and any atom that it replaces returns to its own, so no compound limits their chemical potentials. The Fermi level is in the middle of HSE06's gap, and each method has its own lowest charge there. The elements have r²SCAN's structures and magnetic orders in each method, but for weak moments and moves worth under 0.05 eV, and any change that r²SCAN found in a larger supercell is added in each, unless the notes on HSE06 say otherwise. Unless it's noted otherwise, the r²SCAN and rev-vdW-DF2 values are VASP's, shifted by our DFT code's difference from it on single points in r²SCAN. The HSE06 value comes from the same code and supercells as its levels, with no dispersion forces. The rev-vdW-DF2 value comes from single points in VASP on r²SCAN's structures and spins, at each charge within 0.5 eV of the lowest in r²SCAN. HSE06's and rev-vdW-DF2's formation energies haven't been checked against measurements.", "r²SCAN": {"program": "VASP, shifted towards our DFT code", "charge": -3, "energy_eV": 8.78}, "HSE06": {"no_value": "It isn't settled in this method."}, "rev-vdW-DF2": {"program": "VASP, shifted towards our DFT code", "charge": -3, "energy_eV": 8.51}, "agreement": {"on_the_sign": "they agree", "spread_eV": 0.27, "spread_as_percent_of_the_mean_size": 3}}, "explaining_quantities": {"about": "These are for the first supercell, and the charges that came out stable, except those whose energy is only an estimate. Each functional relaxes from the last one's structure, and stops once it's predicted to gain under 8 meV more (16 in r²SCAN, after its first step), so distances may be a few hundredths of an Å off its own minimum, or still the last one's. One k-point can split bonds that should be equal, by as much as 6% for a soft centre in a narrow gap, and so a splitting of that size doesn't show a real distortion. A guest's move off its site may be false too. Orbitals are Kohn–Sham ones at the supercell's one k-point, which misses the band edges, and count from that functional's own valence-band top with no correction for the cell's charge, so they aren't transition levels. The nearest atoms needn't all be bonded.", "host_band_edges_on_r²SCAN's_structure_with_the_mean_potentials_aligned": {"r²SCAN": {"valence_band_top_eV": 0.0, "conduction_band_bottom_eV": 5.23}, "HSE06": {"valence_band_top_eV": -0.82, "conduction_band_bottom_eV": 5.63}}, "host_static_permittivity_in_r²SCAN_principal_values": [11.9, 12.6, 12.6], "r²SCAN": {"moments_and_shares": "within VASP's atomic spheres", "nearest_atoms_of_the_replaced_atom_Å": {"O": [1.62, 1.62, 1.62, 1.62]}, "by_charge": {"+3": {"is_settled": false, "nearest_atoms_Å": {"O": [2.17, 2.19, 2.23, 2.23, 2.29, 2.44, 2.46, 2.67], "Si": [2.71]}, "guest_off_its_site_Å": 1.72, "largest_move_of_a_host_atom_Å": 1.39, "the_cell's_moment_μB": 0, "highest_filled_orbital": {"eV": 0.53, "percent_on_the_guest": 0}, "lowest_empty_orbital": {"eV": 3.51, "percent_on_the_guest": 0}}, "+2": {"is_settled": false, "nearest_atoms_Å": {"O": [2.02, 2.08, 2.14, 2.16]}, "guest_off_its_site_Å": 1.76, "largest_move_of_a_host_atom_Å": 1.53, "the_cell's_moment_μB": 1, "moment_on_the_guest_μB": 0.0, "highest_filled_orbital": {"eV": 0.08, "percent_on_the_guest": 1}, "lowest_empty_orbital": {"eV": 0.7, "percent_on_the_guest": 0}}, "+1": {"is_settled": false, "nearest_atoms_Å": {"O": [2.0, 2.06, 2.16, 2.22, 2.39]}, "guest_off_its_site_Å": 1.64, "largest_move_of_a_host_atom_Å": 1.57, "the_cell's_moment_μB": 0, "highest_filled_orbital": {"eV": 0.68, "percent_on_the_guest": 0}, "lowest_empty_orbital": {"eV": 3.43, "percent_on_the_guest": 0}}, "0": {"is_settled": false, "nearest_atoms_Å": {"O": [1.99, 1.99, 2.24, 2.26]}, "guest_off_its_site_Å": 1.46, "largest_move_of_a_host_atom_Å": 1.3, "the_cell's_moment_μB": 1, "moment_on_the_guest_μB": 0.0, "highest_filled_orbital": {"eV": 1.05, "percent_on_the_guest": 0}, "lowest_empty_orbital": {"eV": 2.66, "percent_on_the_guest": 0}}, "-2": {"is_settled": false, "nearest_atoms_Å": {"O": [1.95, 1.98, 1.98, 2.05]}, "guest_off_its_site_Å": 0.36, "largest_move_of_a_host_atom_Å": 0.63, "percent_of_the_trapped_carrier_on_the_guest": 3}, "-3": {"is_settled": false, "nearest_atoms_Å": {"O": [1.96, 1.96, 1.96, 1.96]}, "guest_off_its_site_Å": 0.01, "largest_move_of_a_host_atom_Å": 0.37, "the_cell's_moment_μB": 0, "highest_filled_orbital": {"eV": 0.55, "percent_on_the_guest": 2}, "lowest_empty_orbital": {"eV": 5.27, "percent_on_the_guest": 0}}}}, "HSE06": {"moments_and_shares": "Hirshfeld's and Voronoi's, in our DFT code", "nearest_atoms_of_the_replaced_atom_Å": {"O": [1.62, 1.62, 1.62, 1.62]}, "by_charge": {"+3": {"is_settled": false, "nearest_atoms_Å": {"O": [2.16, 2.2, 2.25, 2.26, 2.29, 2.46, 2.47, 2.69]}, "guest_off_its_site_Å": 1.7, "largest_move_of_a_host_atom_Å": 1.4, "the_cell's_moment_μB": 0, "highest_filled_orbital": {"eV": 0.7, "percent_on_the_guest": 1}, "lowest_empty_orbital": {"eV": 5.35, "percent_on_the_guest": 0}}, "+2": {"is_settled": false, "nearest_atoms_Å": {"O": [2.0, 2.07, 2.12, 2.15]}, "guest_off_its_site_Å": 1.78, "largest_move_of_a_host_atom_Å": 1.51, "the_cell's_moment_μB": 1, "moment_on_the_guest_μB": 0.01, "highest_filled_orbital": {"eV": 0.16, "percent_on_the_guest": 1}, "lowest_empty_orbital": {"eV": 2.46, "percent_on_the_guest": 1}}, "+1": {"is_settled": false, "nearest_atoms_Å": {"O": [1.99, 2.05, 2.16, 2.2, 2.38]}, "guest_off_its_site_Å": 1.65, "largest_move_of_a_host_atom_Å": 1.53, "the_cell's_moment_μB": 0, "highest_filled_orbital": {"eV": 0.92, "percent_on_the_guest": 1}, "lowest_empty_orbital": {"eV": 5.37, "percent_on_the_guest": 0}}, "0": {"is_settled": false, "nearest_atoms_Å": {"O": [1.97, 1.98, 2.25, 2.28]}, "guest_off_its_site_Å": 1.45, "largest_move_of_a_host_atom_Å": 1.37, "the_cell's_moment_μB": 1, "moment_on_the_guest_μB": 0.0, "highest_filled_orbital": {"eV": 1.17, "percent_on_the_guest": 0}, "lowest_empty_orbital": {"eV": 4.43, "percent_on_the_guest": 0}}, "-3": {"is_settled": false, "nearest_atoms_Å": {"O": [1.96, 1.96, 1.96, 1.96]}, "guest_off_its_site_Å": 0.01, "largest_move_of_a_host_atom_Å": 0.37, "the_cell's_moment_μB": 0, "highest_filled_orbital": {"eV": 0.43, "percent_on_the_guest": 2}, "lowest_empty_orbital": {"eV": 6.47, "percent_on_the_guest": 0}}}}, "DD-RSH-CAM": {"moments_and_shares": "Hirshfeld's and Voronoi's, in our DFT code", "nearest_atoms_of_the_replaced_atom_Å": {"O": [1.62, 1.62, 1.62, 1.62]}, "by_charge": {"+3": {"is_settled": false, "nearest_atoms_Å": {"O": [2.15, 2.18, 2.24, 2.25, 2.29, 2.44, 2.48]}, "guest_off_its_site_Å": 1.69, "largest_move_of_a_host_atom_Å": 1.41, "the_cell's_moment_μB": 0, "highest_filled_orbital": {"eV": 0.74, "percent_on_the_guest": 1}, "lowest_empty_orbital": {"eV": 7.03, "percent_on_the_guest": 0}}, "+1": {"is_settled": false, "nearest_atoms_Å": {"O": [2.0, 2.03, 2.21, 2.26, 2.41]}, "guest_off_its_site_Å": 1.5, "largest_move_of_a_host_atom_Å": 1.45, "the_cell's_moment_μB": 2, "moment_on_the_guest_μB": 0.01, "highest_filled_orbital": {"eV": 0.81, "percent_on_the_guest": 1}, "lowest_empty_orbital": {"eV": 5.37, "percent_on_the_guest": 2}}, "0": {"is_settled": false, "nearest_atoms_Å": {"O": [1.97, 1.97, 2.24, 2.27]}, "guest_off_its_site_Å": 1.45, "largest_move_of_a_host_atom_Å": 1.43, "the_cell's_moment_μB": 1, "moment_on_the_guest_μB": 0.0, "highest_filled_orbital": {"eV": 1.11, "percent_on_the_guest": 0}, "lowest_empty_orbital": {"eV": 6.62, "percent_on_the_guest": 0}}, "-3": {"is_settled": false, "nearest_atoms_Å": {"O": [1.97, 1.97, 1.97, 1.97]}, "guest_off_its_site_Å": 0.01, "largest_move_of_a_host_atom_Å": 0.39, "the_cell's_moment_μB": 0, "highest_filled_orbital": {"eV": 0.4, "percent_on_the_guest": 2}, "lowest_empty_orbital": {"eV": 7.99, "percent_on_the_guest": 0}}}}}, "structure": {"host": {"relaxed_in": "r²SCAN", "relaxed_by": "our DFT code", "origin_choice": 2, "cell": {"a": 6.623, "c": 5.988}, "sites": [["Zr", "4a", 0, 0.75, 0.125], ["Si", "4b", 0, 0.25, 0.375], ["O", "16h", 0, 0.066, 0.1958]], "starting_structure": "a measured one from the Crystallography Open Database"}, "defect_in_r²SCAN": {"supercell_vectors_Å": [[6.623, -6.623, 5.988], [6.623, 6.623, 5.988], [-6.623, -6.623, 5.988]], "the_16_nearest_atoms_from_the_guest_by_charge_Å": {"+3, not settled": [["O", -1.31, -0.12, -1.72], ["O", 0.02, 2.19, -0.19], ["O", 0.61, -1.33, 1.68], ["O", -1.6, -1.32, -0.83], ["O", 2.05, 0.06, -1.01], ["O", -1.14, 0.98, 1.92], ["O", -2.23, -0.96, 0.39], ["O", 2.16, 0.92, 1.28], ["Si", -1.2, 2.25, 0.9], ["Zr", 2.53, -1.19, 0.76], ["Zr", -1.31, -1.09, 2.54], ["Zr", 2.19, 2.24, -0.61], ["Si", 2.12, -1.13, -2.14], ["O", 0.83, -0.73, 3.04], ["O", -2.39, 2.22, -0.2], ["Zr", -1.2, 2.25, -2.1]], "+2, not settled": [["O", -1.6, 0.15, -1.22], ["O", -0.38, -1.58, 1.3], ["O", 2.12, -0.01, -0.25], ["O", -0.08, 2.09, 0.54], ["O", -1.44, -2.02, 0.48], ["O", -1.02, -2.36, -0.73], ["O", 0.8, -1.14, -2.35], ["Si", 2.08, -1.22, -1.37], ["O", 0.79, 2.07, -1.79], ["Zr", -1.38, 2.11, -1.47], ["Si", -1.32, 2.09, 1.6], ["O", 1.99, 0.85, 2.04], ["Zr", 2.06, 2.17, 0.13], ["O", -1.32, 0.77, 2.58], ["Zr", 2.2, -1.25, 1.64], ["O", 2.05, -2.42, -0.27]], "+1, not settled": [["O", -1.61, 0.29, -1.15], ["O", -0.13, -1.44, 1.47], ["O", 2.15, 0.1, -0.17], ["O", -0.03, 2.14, 0.61], ["O", -1.31, -1.91, 0.57], ["O", -0.95, -2.27, -0.73], ["O", 0.88, -1.0, -2.28], ["Si", 2.15, -1.11, -1.28], ["O", 0.85, 2.18, -1.7], ["Zr", -1.32, 2.23, -1.4], ["Zr", 2.18, -1.15, 1.74], ["Si", -1.25, 2.2, 1.68], ["Zr", 2.11, 2.26, 0.21], ["O", -1.27, 0.91, 2.7], ["O", 2.07, 0.97, 2.13], ["Zr", -1.27, -0.93, -2.71]], "0, not settled": [["O", -1.4, 0.37, -1.37], ["O", 0.27, -1.28, 1.5], ["O", 2.21, 0.18, -0.33], ["O", 0.14, 2.22, 0.44], ["O", -1.75, -1.79, 0.22], ["O", -1.28, -2.22, -0.97], ["O", 0.99, -1.02, -2.42], ["Si", 2.26, -1.04, -1.41], ["O", -1.09, 1.01, 2.53], ["Si", -1.08, 2.28, 1.52], ["Zr", -1.12, 2.3, -1.57], ["Zr", 2.25, -1.08, 1.67], ["O", 1.02, 2.31, -1.88], ["O", 2.26, 1.06, 1.98], ["Zr", -1.12, -0.86, -2.91], ["Zr", 2.27, 2.31, 0.04]], "-2, not settled": [["O", 0.01, -1.14, -1.58], ["O", -1.33, 0.4, 1.41], ["O", 1.34, 0.39, 1.41], ["O", 0.01, 1.6, -1.28], ["Zr", 0.0, 0.37, 3.0], ["Zr", 0.01, 0.46, -2.99], ["O", 0.0, -1.77, 2.65], ["O", -1.2, -2.93, 0.47], ["O", 1.21, -2.93, 0.47], ["O", -2.11, 0.38, -2.55], ["O", 2.12, 0.38, -2.55], ["Si", 0.01, -2.96, 1.56], ["O", -3.23, -0.88, -0.39], ["O", 3.24, -0.88, -0.39], ["Zr", 0.01, -3.14, -1.44], ["Si", -3.28, 0.36, -1.43]], "-3, not settled": [["O", 0.01, 1.35, -1.41], ["O", -1.36, -0.02, 1.41], ["O", 1.36, -0.03, 1.41], ["O", 0.0, -1.37, -1.41], ["Zr", 0.0, -0.01, 2.99], ["Zr", 0.0, -0.01, -2.99], ["O", 0.01, 2.11, 2.6], ["O", -2.12, -0.01, -2.6], ["O", 2.13, -0.01, -2.6], ["O", 0.0, -2.14, 2.6], ["O", -1.23, 3.27, 0.43], ["O", -3.28, 1.22, -0.43], ["O", 1.23, 3.27, 0.43], ["O", 3.28, 1.22, -0.43], ["O", -3.28, -1.24, -0.43], ["O", -1.23, -3.29, 0.43]]}}}, "notes": {"on all the methods": ["Charges from +3 to −3 were calculated, in a supercell of 96 atoms whose images lie 11.1 Å apart. There, at one mean-value k-point, away from Γ, VASP relaxed 103 defect structures with PBEsol, and then, with r²SCAN, the best at each charge that the defect held. A relaxation stops, often at its first step in the second functional, once it is predicted to gain under 4 meV more in the first or 8 meV in the second (16 after its first step), and that gain is counted. One that runs out of steps may have up to 50 meV left. The size correction (after Kumagai and Oba) uses a static permittivity of 11.9 to 12.6 by axis. Of the structures in PBEsol, 60 began from random distortions, at charges of +3, +2, +1, 0, −1, −2 and −3, and three of these came to no usable end. Where PBEsol left other forms near the best there, the lowest few were relaxed in r²SCAN too. Last, nine in PBEsol began from the best structure of a nearby charge. That stage found no clearly lower state that is counted.", "Only the nearest neighbours are listed, so longer bonds may be left out.", "Every value leaves out spin–orbit coupling, which in r²SCAN hardly changes the host's gap.", "The host was relaxed with its symmetry kept. On a coarser k-mesh that both codes took, VASP's gap with the supercell's PAW files differs from our DFT code's in HSE06 by +0.007 eV (+0.1%), and in DD-RSH-CAM by +0.024 eV (+0.3%).", "DD-RSH-CAM's share of exact exchange comes from the electronic permittivity in r²SCAN, and wasn't made self-consistent. Fitted to the screening in the random-phase approximation on r²SCAN's bands, its inverse range is 1.47 Å⁻¹.", "The search can still miss a lower structure. In 91 settled defects of a random sample, twelve further random starting structures at each charge that they held lowered the least energy at some Fermi level by over 0.1 eV in 11, in r²SCAN's first supercell. The median of those falls was 0.4 eV (17% of the gap), and the largest 1.9 eV. Counting unstable charges too, 27 of 424 states fell by over 0.1 eV. This record's values include no such further random structures.", "To scale any error here, 0.1 eV is 1.6% of this crystal's gap in HSE06. The tests and other runs of ours that the methods' notes cite mostly used earlier builds of the programs."], "on r²SCAN": ["Aligned by the mean electrostatic potential, HSE06's valence-band top lies 0.82 eV below r²SCAN's, and its conduction-band bottom 0.40 eV above r²SCAN's, whose gap is 5.23 eV with the supercell's settings. Unless it is said below, a deep level stays put while those edges move, so its depth changes by that edge's shift.", "With r²SCAN, VASP also relaxed the states that are stable or nearly so in a larger supercell, of 252 atoms whose images lie 14.5 Å apart, and corrected them likewise. That changed their energies by +0.09 eV at +3, −0.03 eV at +2, −0.04 eV at +1, −0.13 eV at 0, −0.01 eV at −1, +0.01 eV at −2, +0.03 eV at −2 with the hole trapped and 0.00 eV at −3. The results include those changes, while the structures and the relaxation that follows a capture are the first cell's. Any other charge takes the change of the nearest one that was repeated without a trapped carrier. Counting from the valence-band top, the first cell alone gave (+3/+2) at 1.02 eV; (+2/+1) at 1.17 eV; (+1/0) at 1.74 eV; (0/−2) unsettled at 2.28 eV; (−2/−3) at 2.73 eV. A still larger cell might move (+3/+2) by up to as much again, either way.", "The charges' crossing (0/−3) lies 2.47 eV above the valence-band top. At the level (−2/−3) the hole is localised on a pair of O that were 2.33 Å apart. Its energy is taken from the orbital that it empties, in the distorted cell with that orbital filled, since r²SCAN would spread it out, and moves with the valence-band top from r²SCAN to HSE06.", "At a charge of −3, it has 4 O at 1.96 Å, where Si had 4 O at 1.62 Å. At a charge of 0, with one unpaired electron and 88% of the atoms' spin on two O, it has 4 O at 1.99 to 2.26 Å, where Si had 4 O at 1.62 Å (of which 2 O are now 2.52 to 2.74 Å away), and lies 1.5 Å off the site, and one O atom has moved 1.3 Å off its site, and two O have formed a bond of 1.35 Å. At a charge of +1, it has 5 O at 2.00 to 2.39 Å, where Si had 4 O at 1.62 Å (of which 1 O is now 2.57 Å away), and lies 1.6 Å off the site, and one O atom has moved 1.6 Å off its site, and two O have formed a bond of 1.40 Å. At a charge of +2, with one unpaired electron and 87% of the atoms' spin on three O, it has 4 O at 2.02 to 2.16 Å, where Si had 4 O at 1.62 Å (of which 2 O are now 2.52 to 2.68 Å away), and lies 1.8 Å off the site, and one O atom has moved 1.5 Å off its site, and two O have formed a bond of 1.33 Å. At a charge of +3, it has 7 O at 2.17 to 2.46 Å, where Si had 4 O at 1.62 Å, and lies 1.7 Å off the site, and 2 O atoms have moved 1.4 Å off their sites, and two O have formed a bond of 1.42 Å. At a charge of −2 the defect has the localised hole. It is shared by two O, which close from 2.33 to 2.06 Å and hold 58% and 27% of its orbital.", "At a charge of −1 it or the atoms near it can rearrange, but the best such structure that was found misses being stable by 0.44 eV where it comes nearest: it has 4 O at 2.08 to 2.27 Å, where Si had 4 O at 1.62 Å, and lies 0.7 Å off the site, and one O atom has moved 1.3 Å away from the defect's site, and two O have formed a bond of 1.48 Å.", "The following capture's numbers are only for information, and aren't settled, since the energy of one of its two charges isn't. At a charge of 0 the defect can capture an electron from the conduction-band bottom, which frees 3.65 eV. The atoms then move, by 12.3 amu^½ Å in mass-weighted distance, and give 1.89 eV to phonons, so the emission peaks at 1.75 eV. Of that relaxation, 0.31 eV is the correction for the cell's size, mostly for the ions' polarisation beyond it. The motion and its forces are only those within the cell. Any error in HSE06's gap passes into these energies. So this capture's relaxation probably includes a step from one well to another, which one pair of parabolas doesn't describe, and no phonon energy, Huang–Rhys factor, barrier or width is given. This capture is at the level (0/−1), 2.80 eV above the valence-band top and 3.65 eV below the conduction-band bottom. That isn't among the levels above, since the state at a charge of −1 misses being stable by 0.44 eV where it comes nearest. In that state, it has 4 O at 2.08 to 2.27 Å, where Si had 4 O at 1.62 Å, and lies 0.7 Å off the site, and one O atom has moved 1.3 Å away from the defect's site, and two O have formed a bond of 1.48 Å.", "The closed shell at a charge of −1 came out unstable beside a stable open one, from whose structure it may not have been started. So a lower form or spin of it may have been missed, and its energy and levels aren't settled. By this method a hole also traps itself in the perfect crystal, by 0.32 eV, so no more than the rest of its depth binds it to the defect.", "These numbers aren't settled, and are only for information. The charges that came out stable are +3, +2, +1, 0, −2 and −3. With the Fermi level at the valence-band top, the formation energy came out at 9.28 eV at a charge of −1. Counted from the valence-band top, the runs put the level (0/−2) at 2.36 eV.", "O₂ is taken as no richer than at 1000 K and 1 bar, and all else is at 0 K. With the Fermi level less than 1.82 eV below the conduction-band bottom its energy is below zero, so it would form until it had pushed the Fermi level back.", "The supercell's shape and volume were held, and the strain around this Na reaches its images, so the formation energies may be too high or too low.", "The size correction reaches 1.6 eV in the first supercell, so the energy at a charge of −3 is less sure. HSE06 often makes so wide a gap too narrow, by a few tenths of an eV or, in the widest, by over 2 eV, so levels may lie further from one edge or both than is given, and one just inside the true gap may be missed. The edges' error also passes into the formation energies of charged states, and of those with a shallow or localised carrier.", "At a charge of +3, some of the holes are in a bond between the host's own O atoms. In r²SCAN the lowest such bond that we found in the perfect crystal, calculated likewise, has its own level (+2/0) 0.14 eV below the valence-band top. To move two of the defect's holes into one far away would cost 2.33 eV at +3. The perfect crystal wasn't tried with several such bonds, which may attract each other, so a level at which a second one forms may still be the host's.", "The chemical potentials rest on energies at 0 K in r²SCAN, by our DFT code, of the elements, the host and any competing phases, each relaxed within its symmetry and searched for lower magnetic states in small cells. Those phases were picked from lists of known and predicted crystals by earlier calculations and learned potentials' estimates, so one may have been missed. Unmeasured cells that seem to be only the host with a little of the guest weren't counted.", "Between the charges +3 and +2 this Na's Bader charge changes by only 0.02 e, so the carriers that make that difference probably lie mostly on the host's atoms.", "Between the charges +2 and +1 this Na's Bader charge changes by only 0.01 e, so the carriers that make that difference probably lie mostly on the host's atoms.", "Between the charges +1 and 0 this Na's Bader charge changes by only 0.01 e, so the carriers that make that difference probably lie mostly on the host's atoms.", "Between the charges 0 and −3 this Na's Bader charge changes by only 0.01 e, so the carriers that make that difference probably lie mostly on the host's atoms.", "This Na has no valence electron left to give once the defect's charge is −3, so at +1 and +3 the further holes are on the host's atoms."], "on HSE06": ["Our DFT code then relaxed the perfect cell and nine of the defect's structures in HSE06, on the same lattice. The perfect cell's atoms moved by up to 0.01 Å, which gained 0.02 eV, and the defect's structures were given the same moves beforehand. The valence-band top and the gap of 6.46 eV are HSE06's by our DFT code for the crystal's own cell, whose atoms were relaxed likewise, but on a k-mesh and with its symmetry kept. That widened the gap by 0.01 eV.", "The study in r²SCAN has these doubts. The closed shell at a charge of −1 came out unstable beside a stable open one, from whose structure it may not have been started. So a lower form or spin of it may have been missed, and its energy and levels aren't settled. By this method a hole also traps itself in the perfect crystal, by 0.32 eV, so no more than the rest of its depth binds it to the defect. But for a further hole, the hybrid started only from its structures, so a level beside a charge of −1 isn't settled here either.", "At each structure's end our DFT code searched for a lower electronic state, with the net spin free. The atoms were held in that search, so it can miss a state that is lower only once they have moved. For the states that count it found none more than 0.03 eV lower.", "At a charge of +1 the defect was also relaxed from this hybrid's state at a charge of 0, with a further hole put on another O nearby, which gave no clearly lower state with that hole trapped.", "With r²SCAN, VASP also relaxed the states that are stable or nearly so in a larger supercell, of 252 atoms whose images lie 14.5 Å apart, and corrected them likewise. That changed their energies by +0.09 eV at +3, −0.03 eV at +2, −0.04 eV at +1, −0.13 eV at 0, −0.01 eV at −1, +0.03 eV at −2 and 0.00 eV at −3. HSE06 wasn't run in that cell, and its energies at those charges are given the same changes. A still larger cell might move a level by up to as much again, either way. Any other charge takes the change of the nearest one that was repeated without a trapped carrier. Where its own hole is spread and not trapped, that state takes the change of the one without it.", "As the Fermi level rises through the gap, the defect's charge seems to go from +3 to +2, then +1, then 0, then −3. (+3/+2) lies 1.07 eV above the valence-band top and 5.39 eV below the conduction-band bottom. (+2/+1) lies 1.25 eV above the valence-band top and 5.21 eV below the conduction-band bottom. (+1/0) lies 1.65 eV above the valence-band top and 4.81 eV below the conduction-band bottom. (0/−3) isn't settled, and came out 2.49 eV above the valence-band top and 3.97 eV below the conduction-band bottom. It takes more than one electron at once (negative U), and there the charge −1 lies 0.24 eV higher and −2 lies 0.23 eV higher.", "Counting from the valence-band top, the study from r²SCAN's energies, in HSE06's gap of 6.45 eV on r²SCAN's structure, has (+3/+2) at 0.90 eV; (+2/+1) at 1.16 eV; (+1/0) at 1.66 eV; (0/−2) unsettled at 2.36 eV; (−2/−3) at 2.70 eV. That study's energy at a charge of −2 isn't plain r²SCAN's, whose self-interaction tends to spread a carrier. The trapped hole's energy is taken from its orbital, as calculated in the same structure without that carrier. Not all of that study's levels are settled.", "At a charge of −3, it has 4 O at 1.96 Å, where Si had 4 O at 1.62 Å. At a charge of 0, with one unpaired electron and 91% of the atoms' spin on two O, it has 4 O at 1.97 to 2.28 Å, where Si had 4 O at 1.62 Å (of which 2 O are now 2.50 to 2.73 Å away), and lies 1.4 Å off the site, and one O atom has moved 1.4 Å off its site, and two O have formed a bond of 1.30 Å. At a charge of +1, it has 5 O at 1.99 to 2.38 Å, where Si had 4 O at 1.62 Å (of which 1 O is now 2.63 Å away), and lies 1.6 Å off the site, and one O atom has moved 1.5 Å off its site, and two O have formed a bond of 1.37 Å. At a charge of +2, with one unpaired electron and 92% of the atoms' spin on three O, it has 4 O at 2.00 to 2.15 Å, where Si had 4 O at 1.62 Å (of which 2 O are now 2.57 to 2.72 Å away), and lies 1.8 Å off the site, and one O atom has moved 1.5 Å off its site, and two O have formed a bond of 1.29 Å. At a charge of +3, it has 7 O at 2.16 to 2.47 Å, where Si had 4 O at 1.62 Å, and lies 1.7 Å off the site, and 2 O atoms have moved 1.4 Å off their sites, and two O have formed a bond of 1.39 Å.", "At a charge of −1 it can rearrange, but the best such structure that was found misses being stable by 0.24 eV where it comes nearest: it has 4 O at 2.07 to 2.33 Å, where Si had 4 O at 1.62 Å, and lies 0.7 Å off the site, and one O atom has moved 1.3 Å away from the defect's site, and two O have formed a bond of 1.45 Å.", "The defect's own relaxation in HSE06 gained 0.12 eV at +3, 0.16 eV at +2, 0.10 eV at +1, 0.10 eV at 0, 0.05 eV at −1, 0.02 eV at −2 and 0.02 eV at −3. With self-interaction taken out, the study in r²SCAN traps a hole 2.70 eV from the valence-band top, at a charge of −2. Methods can differ by half an eV or more on such a carrier, even on one structure.", "The following capture's numbers are only for information, and aren't settled, since one of its two states isn't counted as stable. At a charge of 0 the defect can capture an electron from the conduction-band bottom, which frees 3.73 eV. The atoms then rearrange, by 12.6 amu^½ Å in mass-weighted distance, and give 2.36 eV to phonons, so the emission peaks at 1.37 eV. Of that relaxation, 0.34 eV is the correction for the cell's size, mostly for the ions' polarisation beyond it. The motion and its forces are only those within the cell. An atom moves by 1.5 Å or more, even to the nearest copy of the final structure. By the forces that set off that motion, the phonons' mean energy is 67 meV, and so the Huang–Rhys factor is 35. That makes the band 0.93 eV wide at half its height in the cold, and 1.01 eV at 300 K. The two states' parabolas cross 0.20 eV up, which is the classical barrier to capture without light. Any error in HSE06's gap passes into these energies. This capture is at the level (0/−1), 2.73 eV above the valence-band top and 3.73 eV below the conduction-band bottom. That isn't among the levels above, since the state at a charge of −1 misses being stable by 0.24 eV where it comes nearest. In that state, it has 4 O at 2.07 to 2.33 Å, where Si had 4 O at 1.62 Å, and lies 0.7 Å off the site, and one O atom has moved 1.3 Å away from the defect's site, and two O have formed a bond of 1.45 Å.", "The charge +2 is stable by only 0.09 eV, which is within this method's error, so it may not be stable at all. HSE06 often makes so wide a gap too narrow, by a few tenths of an eV or, in the widest, by over 2 eV, so levels may lie further from one edge or both than is given, and one just inside the true gap may be missed.", "The search can miss holes that are trapped on separate anions, and the hybrid was given a further start for them only where its notes say so, on one choice of atoms. So a state with several holes may lie lower than any here, by some tenths of an eV or more, which would move or add levels on the valence band's side.", "At a charge of +3, some of the holes are in a bond between the host's own O atoms. In HSE06 the lowest such bond that we found in the perfect crystal, calculated likewise, has its own level (+2/0) 0.01 eV below the valence-band top. To move two of the defect's holes into one far away would cost 2.33 eV at +3. The perfect crystal wasn't tried with several such bonds, which may attract each other, so a level at which a second one forms may still be the host's.", "This Na has no valence electron left to give once the defect's charge is −3, so at +1 and +3 the further holes are on the host's atoms."], "on DD-RSH-CAM": ["Our DFT code then relaxed the perfect cell and ten of the defect's structures in DD-RSH-CAM, on the same lattice. The perfect cell's atoms moved by up to 0.01 Å, which gained 0.13 eV, and the defect's structures were given the same moves beforehand. The valence-band top and the gap of 8.00 eV are DD-RSH-CAM's by our DFT code for the crystal's own cell, whose atoms were relaxed likewise, but on a k-mesh and with its symmetry kept. That narrowed the gap by 0.01 eV. DD-RSH-CAM's share of exact exchange falls from 100% at short range to 26% at long range, which is the inverse of the crystal's electronic permittivity, and is half way between at 0.3 Å. Where a band edge is made of d levels whose shell isn't full, DD-RSH-CAM's gap can be far too wide: by 1 to 3 eV in the monoxides from MnO to NiO (Liu et al., 2020, J. Phys.: Condens. Matter 32, 015502). In our tests it is 0.7 eV too wide in TiO₂, whose shell is empty, and in LiCoO₂, whose cobalt has no moment, it is 6.5 eV where HSE06 gives 4.2.", "The study in r²SCAN has these doubts. The closed shell at a charge of −1 came out unstable beside a stable open one, from whose structure it may not have been started. So a lower form or spin of it may have been missed, and its energy and levels aren't settled. By this method a hole also traps itself in the perfect crystal, by 0.32 eV, so no more than the rest of its depth binds it to the defect. But for a further hole, the hybrid started only from its structures and what those became in the other hybrid, so a level beside a charge of −1 isn't settled here either.", "At each structure's end our DFT code searched for a lower electronic state, with the net spin free. The atoms were held in that search, so it can miss a state that is lower only once they have moved. For the states that count it found none more than 0.03 eV lower.", "At a charge of −2 the defect was also relaxed from the structure and spin that it first had in HSE06, which gave no clearly lower state that it holds tightly. At a charge of +1 the defect was also relaxed from this hybrid's state at a charge of 0, with a further hole put on another O nearby, which gave the state that counts, whose gain on relaxing is from there. It takes the larger supercell's change at 0, whatever is said of its own charge.", "With r²SCAN, VASP also relaxed the states that are stable or nearly so in a larger supercell, of 252 atoms whose images lie 14.5 Å apart, and corrected them likewise. That changed their energies by +0.09 eV at +3, −0.03 eV at +2, −0.04 eV at +1, −0.13 eV at 0, −0.01 eV at −1, +0.03 eV at −2 and 0.00 eV at −3. DD-RSH-CAM wasn't run in that cell, and its energies at those charges are given the same changes. A still larger cell might move a level by up to as much again, either way. Any other charge takes the change of the nearest one that was repeated without a trapped carrier. Where its own hole is spread and not trapped, that state takes the change of the one without it.", "As the Fermi level rises through the gap, the defect's charge seems to go from +3 to +1, then 0, then −3. (+3/+1) lies 2.08 eV above the valence-band top and 5.92 eV below the conduction-band bottom. It takes more than one electron at once, but there the charge +2 lies 0.05 eV higher, so near that a negative U isn't shown. (+1/0) lies 2.66 eV above the valence-band top and 5.33 eV below the conduction-band bottom. (0/−3) isn't settled, and came out 3.47 eV above the valence-band top and 4.53 eV below the conduction-band bottom. It takes more than one electron at once (negative U), and there the charge −1 lies 0.27 eV higher and −2 lies 0.10 eV higher.", "Counting from the valence-band top, the study from r²SCAN's energies, in HSE06's gap of 6.4 eV, has (+3/+2) at 0.90 eV; (+2/+1) at 1.16 eV; (+1/0) at 1.66 eV; (0/−2) unsettled at 2.36 eV; (−2/−3) at 2.70 eV. That puts (+3/+2) 5.55 eV, (+2/+1) 5.29 eV, (+1/0) 4.79 eV and (−2/−3) 3.75 eV below HSE06's conduction-band bottom. That study's energy at a charge of −2 isn't plain r²SCAN's, whose self-interaction tends to spread a carrier. The trapped hole's energy is taken from its orbital, as calculated in the same structure without that carrier. Not all of that study's levels are settled.", "At a charge of −3, it has 4 O at 1.97 Å, where Si had 4 O at 1.62 Å. At a charge of 0, with one unpaired electron and 94% of the atoms' spin on two O, it has 4 O at 1.97 to 2.27 Å, where Si had 4 O at 1.62 Å (of which 2 O are now 2.47 to 2.74 Å away), and lies 1.5 Å off the site, and one O atom has moved 1.4 Å off its site, and two O have formed a bond of 1.29 Å. At a charge of +1, with two unpaired electrons and 74% of the atoms' spin on two O, it has 5 O at 2.00 to 2.41 Å, where Si had 4 O at 1.62 Å (of which 1 O is now 2.74 Å away), and lies 1.5 Å off the site, and one O atom has moved 1.5 Å off its site, and two O have formed a bond of 1.29 Å. At a charge of +3, it has 7 O at 2.15 to 2.48 Å, where Si had 4 O at 1.62 Å, and lies 1.7 Å off the site, and 2 O atoms have moved 1.4 Å off their sites, and two O have formed a bond of 1.39 Å.", "At a charge of −1 it can rearrange, but the best such structure that was found misses being stable by 0.27 eV where it comes nearest: it has 4 O at 2.07 to 2.38 Å, where Si had 4 O at 1.62 Å, and lies 0.6 Å off the site, and one O atom has moved 1.3 Å away from the defect's site, and two O have formed a bond of 1.42 Å.", "The defect's own relaxation in DD-RSH-CAM gained 0.24 eV at +3, 0.32 eV at +2, 0.92 eV at +1, 0.21 eV at 0, 0.15 eV at −1, 0.10 eV at −2 and 0.06 eV at −3. With self-interaction taken out, the study in r²SCAN traps a hole 2.70 eV from the valence-band top, at a charge of −2. Methods can differ by half an eV or more on such a carrier, even on one structure.", "The following capture's numbers are only for information, and aren't settled, since one of its two states isn't counted as stable. At a charge of 0 the defect can capture an electron from the conduction-band bottom, which frees 4.26 eV. The atoms then rearrange, by 13.0 amu^½ Å in mass-weighted distance, and give 2.74 eV to phonons, so the emission peaks at 1.53 eV. Of that relaxation, 0.37 eV is the correction for the cell's size, mostly for the ions' polarisation beyond it. The motion and its forces are only those within the cell. An atom moves by 1.5 Å or more, even to the nearest copy of the final structure. By the forces that set off that motion, the phonons' mean energy is 66 meV, and so the Huang–Rhys factor is 42. That makes the band 1.00 eV wide at half its height in the cold, and 1.08 eV at 300 K. The two states' parabolas cross 0.21 eV up, which is the classical barrier to capture without light. Any error in DD-RSH-CAM's gap passes into these energies. This capture is at the level (0/−1), 3.74 eV above the valence-band top and 4.26 eV below the conduction-band bottom. That isn't among the levels above, since the state at a charge of −1 misses being stable by 0.27 eV where it comes nearest. In that state, it has 4 O at 2.07 to 2.38 Å, where Si had 4 O at 1.62 Å, and lies 0.6 Å off the site, and one O atom has moved 1.3 Å away from the defect's site, and two O have formed a bond of 1.42 Å.", "The search can miss holes that are trapped on separate anions, and the hybrid was given a further start for them only where its notes say so, on one choice of atoms. So a state with several holes may lie lower than any here, by some tenths of an eV or more, which would move or add levels on the valence band's side.", "At a charge of +3, some of the holes are in a bond between the host's own O atoms. In DD-RSH-CAM the lowest such bond that we found in the perfect crystal, calculated likewise, has its own level (+2/0) 1.01 eV above the valence-band top. To move two of the defect's holes into one far away would cost 2.15 eV at +3. The perfect crystal wasn't tried with several such bonds, which may attract each other, so a level at which a second one forms may still be the host's.", "A further hole began with its spin parallel to the others. ", "This Na has no valence electron left to give once the defect's charge is −3, so at +3 the further holes are on the host's atoms."]}, "run_times": ["HSE06 single point, with a search for lower states, in our DFT code, 2 runs (96 atoms): 196 to 424 s each on 8 vCPUs (AMD EPYC).", "HSE06 relaxation, with a search for lower states, in our DFT code, 11 runs (96 atoms): 544 to 5,444 s each on 8 vCPUs (AMD EPYC, Intel Xeon).", "HSE06 band edges of the host in our DFT code (12 atoms): 14 s on 16 vCPUs (AMD EPYC).", "HSE06 relaxation of the host's own cell in our DFT code (12 atoms): 37 s on 8 vCPUs (Intel Xeon).", "HSE06 band edges of the host in our DFT code (12 atoms): 145 s on 8 vCPUs (Intel Xeon).", "DD-RSH-CAM single point, with a search for lower states, in our DFT code, 2 runs (96 atoms): 483 to 769 s each on 8 vCPUs (AMD EPYC, Intel Xeon).", "DD-RSH-CAM relaxation, with a search for lower states, in our DFT code, 12 runs (96 atoms): 606 to 8,563 s each on 8 vCPUs (AMD EPYC, Intel Xeon).", "DD-RSH-CAM band edges of the host in our DFT code (12 atoms): 18 s on 16 vCPUs (AMD EPYC).", "DD-RSH-CAM relaxation of the host's own cell in our DFT code (12 atoms): 68 s on 8 vCPUs (AMD EPYC).", "DD-RSH-CAM band edges of the host in our DFT code (12 atoms): 216 s on 8 vCPUs (Intel Xeon).", "HSE06 single point of a reference in our DFT code, 2 runs (1 to 2 atoms): 11 to 18 s each on 8 vCPUs (AMD EPYC).", "r²SCAN single point, with a search for lower states, in our DFT code, 7 runs (96 atoms): 46 to 143 s each on 8 vCPUs (AMD EPYC, Intel Xeon).", "r²SCAN single point of a reference in our DFT code, 2 runs (1 to 2 atoms): 3 to 4 s each on 8 vCPUs (AMD EPYC).", "G₀W₀ of the host in our DFT code (12 atoms): 8 s on 16 vCPUs (AMD EPYC).", "G₀W₀ of a doped supercell in our DFT code, 2 runs (96 atoms): 98 to 193 s each on 16 vCPUs (Intel Xeon)."]}